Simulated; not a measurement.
{"formula": "SrSeO4", "space_group": "P2_1/c", "property": "quasiparticle band gap", "method": {"name": "G₀W₀ from r²SCAN, without phonons or spin–orbit coupling, but for the values that name the coupling", "program": "dft", "known_error": "In our tests on 11 crystals to which it gave over 7 eV, G₀W₀ from r²SCAN missed the measured band gap by 0.45 eV on average and by up to 0.9, and was too wide in all five oxides and too narrow in three of four fluorides."}, "notes": ["For the gap with spin–orbit coupling, each band edge is moved as the coupling moves it in r²SCAN.", "Excitons absorb light below this gap: by some tens of meV in a covalent semiconductor, by up to several tenths of an eV in an oxide, and by 1 to 4 eV where molecular ions or separate groups, such as NO₂⁻ or VO₄³⁻, hold them.", "The DFT code gives the quasiparticle levels, and our own scripts extrapolate them in plane waves and k-points and interpolate them onto a denser mesh of k-points.", "Coordinates of k are in the reciprocal axes of the conventional cell."], "caution": "Some of these results are doubtful; see the notes after them.", "values": {"band_gap_eV": 7.39, "gap_type": "indirect, but nearly direct", "valence_top_at": "zone-boundary point k = (0.5, 0, 0)", "conduction_bottom_at": "Γ", "least_direct_gap_eV": 7.42, "least_direct_gap_at": "Γ", "numerical_error_eV": 0.07, "quasiparticle_weight_at_valence_top": 0.79, "quasiparticle_weight_at_conduction_bottom": 0.84, "gap_between_the_same_states_in_r²SCAN_eV": 4.67, "gap_between_the_same_states_with_bare_exchange_eV": 15.1, "band_gap_with_spin_orbit_eV": 7.39, "least_direct_gap_with_spin_orbit_eV": 7.42}, "structure": {"cell": {"a": 6.871, "b": 7.355, "c": 8.665, "beta": 127.03}, "sites": [["Sr", "4e", 0.1787, 0.1567, 0.2795], ["Se", "4e", 0.3085, 0.665, 0.1935], ["O", "4e", 0.1165, 0.6621, 0.6148], ["O", "4e", 0.1913, 0.5047, 0.2469], ["O", "4e", 0.3287, 0.6099, 0.0194], ["O", "4e", 0.4108, 0.2152, 0.1241]], "relaxed_in": "r²SCAN", "starting_structure": "a measured one from the Crystallography Open Database"}, "ground_state": {"method": "r²SCAN", "program": "dft", "energy_above_hull_meV_per_atom": 0, "band_gap_eV": 4.67, "magnetic_order": "none"}, "notes_on_the_results": {"notes": ["Other k-points, in another valley or along a flat band, lie so near an edge in energy that whether the gap is direct is too close to tell. Taken at face value, the valence band is 0.03 eV lower at Γ than at the zone-boundary point k = (0.5, 0, 0).", "On 20 k-points, with the screening and the empty bands cut off at 100 eV, G₀W₀'s gap is an unconverged 7.19 eV. Extrapolating the mesh, from 8 and 20 points, changes that by −0.01 eV. Extrapolating the basis, by runs with harder PAW files and cutoffs of up to 260 eV on a coarser mesh, and by a remainder that is fitted to higher cutoffs in small cells, changes it by +0.22 eV. An edge lies between the mesh's points, where the correction is interpolated. The numerical error is about ±0.07 eV, mostly from the basis.", "Spin–orbit coupling changes r²SCAN's gap by under 0.02 eV."]}, "run_times": {"this_property": ["G₀W₀@r²SCAN quasiparticle energies with their ground state, 4 runs (24 atoms): from 14 s (2 k-points, 894 bands, 100 eV screening cutoff) to 70 s (2×2×2 k-mesh, 894 bands, 100 eV screening cutoff) on 4 vCPUs (AMD EPYC), summing to 3.0 min.", "G₀W₀@r²SCAN quasiparticle energies with their ground state, 2 runs (24 atoms): 35 s (20 k-points, 894 bands, 100 eV screening cutoff) and 1.9 min (2 k-points, 3,428 bands, 260 eV screening cutoff) on 16 vCPUs.", "r²SCAN single point with band energies (24 atoms, 36 k-points, bands at 5 k-points): 12 s on 4 vCPUs (AMD EPYC).", "r²SCAN+SOC single point with band energies (24 atoms, 36 k-points, with a search for the band edges over many further k-points): 43 s on 16 vCPUs (Intel Xeon).", "Together these used 64 vCPU-minutes."]}}